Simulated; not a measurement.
{"formula": "ZnF2", "space_group": "P4_2/mnm", "property": "point defect", "of": {"defect": "Fe on Zn's site"}, "method": {"name": "r²SCAN supercell at one k-point, searched from several starting structures in PBEsol, corrected for its size, and set against HSE06's band edges", "program": "VASP 6.6.1, with our DFT code for the band edges and the permittivity, and pydefect 0.10.1 for the correction", "known_error": "Twenty-nine levels of Ti to Cu, nearly all in tetrahedral semiconductors, were 0.2 eV from measured ones on average, but both in gaps of over 3.5 eV were 0.8 too high; formation energies were 0.5 eV off for Schottky and Frenkel pairs, nearly all in halides, and a like calculation of neutral oxygen vacancies was 0.8 eV off."}, "notes": ["Charges from +4 to −2 were calculated, in a supercell of 78 atoms whose images lie 9.9 Å apart. There, at one mean-value k-point, away from Γ, VASP relaxed 35 defect structures with PBEsol, and then, with r²SCAN, the best at each charge that the defect held. A relaxation stops, often at its first step in the second functional, once it is predicted to gain under 4 meV more in the first or 8 meV in the second, and that gain is counted. One that runs out of steps may have up to 50 meV left. The size correction (after Kumagai and Oba) uses a static permittivity of 6.4 to 8.1 by axis.", "An electron that might trap itself beside it wasn't sought. Only the nearest neighbours are listed, so longer bonds may be left out.", "The remaining notes are on the crystal's structure and ground state.", "The gap of a halide in r²SCAN is typically 25 to 35% too narrow, by our tests."], "caution": "Some of these results are doubtful; see the notes after them.", "values": {"stable_charges": null, "transition_levels": null, "formation_energy_with_fermi_level_at_valence_band_top_eV": null, "formation_energy_with_fermi_level_in_mid_gap_eV": null}, "structure": {"cell": {"a": 4.703, "c": 3.127}, "sites": [["Zn", "2a", 0, 0, 0], ["F", "4f", 0.3032, 0.3032, 0]], "relaxed_in": "r²SCAN", "starting_structure": "a measured one from the Crystallography Open Database"}, "ground_state": {"method": "r²SCAN", "program": "our DFT code", "energy_above_hull_meV_per_atom": 0, "magnetic_order": "none"}, "notes_on_the_results": {"notes": ["The band edges are HSE06's, by our DFT code, 6.2 eV apart. Aligned by the mean electrostatic potential, HSE06's valence-band top lies 1.40 eV below r²SCAN's, and its conduction-band bottom 0.54 eV above r²SCAN's, whose gap is 4.22 eV with the supercell's settings. Unless it is said below, a deep level stays put while those edges move, so its depth changes by that edge's shift.", "The defect's levels aren't settled, since at a charge of +2 and −2 a run didn't finish or didn't settle.", "The study goes on without counting those runs of the defect, so none of the numbers below is settled. That leaves no calculated state at a charge of −2, though one there may be stable. It may lie far lower, so any formation energy below may be far too high, and any charge beyond those that were calculated is a guess. As the Fermi level rises through the gap, the defect's charge goes from +1 to 0. (+1/0) lies 3.95 eV above the valence-band top and 2.20 eV below the conduction-band bottom.", "At a charge of 0, with four unpaired electrons and 95% of the atoms' spin on one Fe, it has 6 F at 2.06 Å, where Zn had 6 F at 2.03 Å. At a charge of +1, with five unpaired electrons and 87% of the atoms' spin on one Fe, it has 6 F at 1.94 Å, where Zn had 6 F at 2.03 Å.", "Formation energy, not settled: −0.72 eV with the Fermi level in mid-gap (−3.80 eV at the valence-band top and 0.15 eV at the conduction-band bottom), under the conditions of growth that favour the defect most, with chemical potentials, counted from the elements at 0 K, of 0.00 eV for Fe and −0.67 eV for Zn, in equilibrium with solid FeF₂ from the Materials Project. Where the energy is below zero, the defect would form until it had moved the Fermi level.", "At a charge of 0 the defect can capture a hole from the valence-band top, which frees 3.95 eV. Its luminescence isn't settled, since its levels aren't, so these numbers are only for information. The atoms then move, by 2.0 amu^½ Å in mass-weighted distance, and give 1.47 eV to phonons, so the emission peaks at 2.48 eV. Of that relaxation, 0.57 eV is the correction for the cell's size, mostly for the ions' polarisation beyond it. The motion and its forces are only those within the cell. By the forces that set off that motion, the phonons' mean energy is 53 meV, and so the Huang–Rhys factor is 28. That makes the band 0.66 eV wide at half its height in the cold, and 0.75 eV at 300 K. The two states' parabolas cross 1.0 eV up, which is the classical barrier to capture without light. Any error in HSE06's gap passes into these energies.", "At a charge of +2, −1 and −2 at least one starting structure didn't settle, or rearranged the whole cell, and is left out. Where Fe has a partly filled d or f shell, its levels are less sure, since r²SCAN misplaces such a shell."]}, "run_times": {"this_property": ["Our DFT code, r²SCAN single point (6 atoms, 128 k-points): 5 s on 4 vCPUs (AMD EPYC).", "Our DFT code, HSE06 single point with band energies (6 atoms, 64 k-points, bands at 2 k-points): 11 s on 16 vCPUs (AMD EPYC).", "Our DFT code, r²SCAN single point with band energies (6 atoms, 250 k-points, bands at 4 k-points): 6 s on 4 vCPUs (AMD EPYC).", "Our DFT code, r²SCAN DFPT Γ-point phonons, permittivity and Born charges with their ground state (6 atoms, 128 k-points, further k-points of its own for the field's response): 23 s on 4 vCPUs (AMD EPYC).", "pydefect, finite-size charge corrections, 34 runs: 2 to 4 s each on 4 vCPUs (AMD EPYC), summing to 94 s.", "Its runs, timed or not, include those on the perfect crystal, and any on an element, but not those behind its hull of competing phases."]}}